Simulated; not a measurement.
{"formula": "Rb2ClF6", "space_group": "I4/mmm", "property": "band gap", "method": {"name": "HSE06, without phonons or spin–orbit coupling", "program": "dft", "known_error": "We have no test on such magnets, and in our tests on 44 magnetic insulators of 3d metals HSE06 missed the measured gap by 0.7 eV on average."}, "notes": ["Whether the gap is direct is judged in the zone of the magnetic cell, which is twice as large as the crystal's primitive cell and folds its bands.", "The remaining notes are on the crystal's structure and ground state.", "r²SCAN can choose the wrong magnetic order, or give one to a crystal that really has none."], "caution": "The crystal's structure or ground state is in some doubt; see the notes after the results.", "values": {"band_gap_eV": 2.05, "gap_type": "indirect, but nearly direct", "least_direct_gap_eV": 2.06, "sizes_of_the_largest_moments_within_atomic_spheres_μB": {"F": 0.3, "Cl": 0.24}}, "structure": {"cell": {"a": 5.73, "c": 9.629}, "sites": [["Rb", "4d", 0, 0.5, 0.25], ["Cl", "2a", 0, 0, 0], ["F", "4e", 0, 0, 0.242], ["F", "8h", 0.2212, 0.2212, 0]], "relaxed_in": "r²SCAN", "starting_structure": "a calculated one from the Alexandria database"}, "ground_state": {"method": "r²SCAN", "program": "dft", "energy_above_hull_meV_per_atom": 32, "band_gap_eV": 1.27, "magnetic_order": "antiferromagnetic", "kind_of_order_is_decided_in_this_method": false}, "notes_on_the_results": {"notes": ["The remaining notes are on the crystal's structure and ground state.", "The magnetic order is undecided, since the lowest states are too close to rank with confidence.", "The gap depends on the order: in r²SCAN and on the same k-points, another state, with a net moment of 1.0 μB per formula unit, has a gap that is 0.19 eV narrower."]}, "run_times": {"this_property": ["HSE06 single point (18 atoms, 32 k-points, spin-polarised): 24 s on 16 vCPUs (Intel Xeon)."]}}